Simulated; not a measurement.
{"formula": "Rb4U3O10", "space_group": "Cmmm", "property": "refractive index and optical absorption", "method": {"name": "r²SCAN+U by independent particles, moved to HSE06's gap, without excitons, local fields, phonons or spin–orbit coupling", "program": "dft", "known_error": "We have no test on magnets, and in our tests on 54 other crystals with direct gaps over 1.2 eV, it missed the refractive index measured below the gap by 3% on average."}, "notes": ["In a magnet one shift for all transitions is crude, and those within an ion's own shell, which colour many such crystals, are missing. With uranium, spin–orbit coupling could lower the edge by anything from almost nothing to about 1.2 eV, and no value from this spectrum is corrected for that. If p, d or f levels of uranium form a band edge, spin–orbit coupling mixes them, which can brighten a weak or forbidden transition, though not one that parity forbids, and can shrink the spread between polarisations. r²SCAN+U misplaces the f levels of uranium, so the transitions from or to them are unreliable.", "Spin–orbit coupling, which is left out, splits a partly filled f shell, and may change the gap and this spectrum markedly.", "The onsets share the error of HSE06's gap. We have no test on such magnets, and in our tests on four magnetic dioxides of actinides HSE06 missed the measured gap by 0.3 eV on average.", "Coordinates of k are in the reciprocal axes of the conventional cell.", "The remaining notes are on the crystal's structure and ground state.", "The ground state's moments on uranium are the spins alone, without the orbital moments that spin–orbit coupling brings. The real moments on uranium, and their order, may be quite different, or they may vanish.", "In our tests on UO₂, CeO₂ and CeF₃, the gap in r²SCAN+U was about 1 to 3 eV too narrow (against the measured gaps in Chen and Kaltsoyannis, J. Phys. Chem. C 126, 11426, 2022; Lukens et al., Chemical Science, 2023; and Itoh et al., Journal of Luminescence, 2009).", "With spin–orbit coupling a gap in r²SCAN+U is usually too narrow, so it needn't be nearer the real one than the gap without.", "r²SCAN+U can choose the wrong magnetic order, or give one to a crystal that really has none.", "With a U, an order of the f orbitals can distort a crystal far more than it really does."], "caution": "The crystal's structure or ground state is in some doubt; see the notes after the results.", "structure": {"cell": {"a": 6.141, "b": 31.388, "c": 6.142}, "sites": [["Rb", "4i", 0, 0.2922, 0], ["Rb", "4i", 0, 0.4307, 0], ["Rb", "4j", 0, 0.0693, 0.5], ["Rb", "4j", 0, 0.2076, 0.5], ["U", "2a", 0, 0, 0], ["U", "2c", 0.5, 0, 0.5], ["U", "4i", 0, 0.1381, 0], ["U", "4j", 0, 0.3623, 0.5], ["O", "4i", 0, 0.0679, 0], ["O", "4i", 0, 0.2007, 0], ["O", "4j", 0, 0.3002, 0.5], ["O", "4j", 0, 0.4296, 0.5], ["O", "8o", 0.2524, 0, 0.2524], ["O", "16r", 0.245, 0.363, 0.2552]], "relaxed_in": "r²SCAN+U (U = 1 eV on uranium)", "starting_structure": "a calculated one from the Alexandria database"}, "values": {"refractive_index_at_long_wavelengths": 1.96, "electronic_permittivity": 3.85, "refractive_index_at_589_nm": 2.01, "refractive_index_at_589_nm_by_polarisation": {"along a": 2.01, "along b": 2.02, "along c": 2.01}, "birefringence_at_long_wavelengths": 0.021, "birefringence_at_589_nm": 0.016, "abbe_number": 26, "onset_of_direct_absorption_at_1_per_μm_eV": 4.47, "onset_above_band_gap_eV": 1.65, "onset_of_direct_absorption_at_10_per_μm_eV": 4.67, "direct_absorption_at_589_nm_per_μm": 0, "efficiency_of_an_ideal_solar_cell_0.5_μm_thick_by_direct_absorption_percent": 0.2}, "ground_state": {"method": "r²SCAN+U", "program": "dft", "energy_above_hull_meV_per_atom": 20, "magnetic_order": "ferrimagnetic"}, "notes_on_the_results": {"notes": ["Every transition is moved up by 1.41 eV, which makes the least direct gap 2.84 eV, as in HSE06. The band gap in HSE06 is 2.82 eV, and without a phonon or the flip of a spin nothing is absorbed between the two.", "The transition across r²SCAN+U's least direct gap, at the zone-boundary point k = (0, 0, 0.5), is forbidden or nearly so: its Kane energy 2|p|²/m is under 0.01 eV. The first transition at that point whose mean Kane energy is 1 eV or more lies 2.30 eV higher.", "Direct absorption that is under 1 per μm, but can still matter in a thick piece, begins at the least direct gap of 2.84 eV.", "Some polarisation reaches 1 per μm at 4.43 eV, and at 4.58 eV all of them do, a spread of 0.15 eV. By axis, it is first reached at 4.43 eV along a, 4.58 eV along b and 4.43 eV along c.", "Up to 10 eV, the mean ε₂, smoothed by 0.1 eV, has peaks of 2.9 at 5.2 eV, 4.7 at 7.1 eV and 4.0 at 8.3 eV.", "Sunlight (AM1.5G) offers 3.0 mA/cm² above the band gap of 2.82 eV, of which a film 500 nm thick on a mirror, with no reflection at its front, absorbs 0.1. With only the radiative loss of a perfect absorber with that gap, a film's efficiency would be 0.2%.", "The remaining notes are on the crystal's structure and ground state.", "The crystal's structure is within 0.1 Å of space group I4/mmm.", "The crystal's relaxation began in space group I4/mmm with 17 atoms in the primitive cell, and didn't keep that symmetry.", "Against the structure on which the magnetic orders were first compared, the lowest one's relaxation shifts atoms by up to 0.04 Å.", "The ground state's band edges weren't searched for again with spin–orbit coupling, so its gap with that may be too wide."]}, "run_times": {"this_property": ["HSE06 single point with band energies, 2 runs (34 atoms, 20 k-points, bands at 5 k-points, spin-polarised): 8.4 to 13 min each on 32 vCPUs (Intel Xeon).", "PBEsol+U single point, 2 runs (34 atoms, 9 k-points, spin-polarised): 36 to 97 s each on 4 vCPUs.", "PBEsol+U search for the lowest filling of the orbitals (34 atoms, 9 k-points, spin-polarised, light settings): 3.1 min on 4 vCPUs (AMD EPYC).", "r²SCAN+U single point with independent-particle optics, 2 runs (34 atoms, 72 k-points, spin-polarised): 2.5 min (1 k-point for the optics, 118 empty bands) and 59 min (190 empty bands, k·p interpolation between the k-points) on 16 vCPUs (Intel Xeon).", "Together these used 28 vCPU-hours."]}}